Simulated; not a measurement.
{"film": "amorphous In–Zn oxide (In:Zn = 1:5)", "defect": "one added H", "method": "Plane-wave PAW DFT in VASP 6.6.1, with the potentials In_d, Ga_d_GW, Zn, O and H, at 450 eV, in a periodic amorphous cell of about 72 metal atoms, made self-consistent at the one k-point (¼, ¼, ¼). Each run begins with a rough one in PBEsol, which in a charged cell gives a BRMIX warning, as it starts from neutral atoms. Every run is a single point at a structure that r²SCAN relaxed in our DFT code, in a cell that a learned potential had quenched. A defect's structure is a minimum from a search about one site. It needn't be the lowest there, nor its charge the stable one. The cell has one defect for about 100 O, and a uniform background cancels any charge. Its O are matched to the perfect film's by the least movement, which also names any vacant site, and a distance from the defect is from the nearest of that site and its H. r²SCAN and LAK are meta-GGAs, and HSE06 is a screened hybrid. A hyperfine coupling, as ESR or ENDOR sees it, is between the cell's one unpaired electron and a nucleus, with the atoms at rest, scalar relativity and no spin–orbit coupling. It has an isotropic (Fermi contact) part and a dipolar one, and its principal values include both. The core's polarisation is included for O, and left out for the metals. The nuclear g-factors are 5.586 for ¹H, −0.758 for ¹⁷O, 1.231 for ¹¹⁵In, 1.344 for ⁶⁹Ga and 0.350 for ⁶⁷Zn, from PySCF's table. An atom's spin is that within its own sphere, so the atoms' spins add up to less than one, and H's small sphere holds only about 37% of a neutral H atom's. The spread is the share of the atoms over which the spin lies, by the participation ratio of their spins' sizes. The pattern's standard deviation is that in field of all the ESR lines together, resolved splittings included, from the couplings of all the cell's In, Ga and H, taken as those isotopes, over all directions, at a g of 2 and in a much greater field. It isn't one line's width, and where one nucleus gives most of it, ESR may see separate lines. In, Ga and Zn count as bonded to O within 2.65, 2.35 and 2.5 Å, and to H within 2.45, 2.2 and 2.25, and H to O within 1.3.", "film's_making": "The film is modelled by 6 cubic, periodic and stoichiometric cells of 150 atoms, with no surface and no hydrogen of their own. A learned potential cooled each from a melt, at 30 K/ps from 1,900 to 700 K, at no pressure. Most compositions were cooled more slowly, but those like this one then tend to crystallise. 2 more of this film's cells were dropped for beginning to crystallise. r²SCAN relaxed the cells to zero pressure, though a cube keeps a shear stress of about 1 GPa, and aged them: it put a vacancy (neutral, and +2) or a proton at each O, or a hydride beside each metal atom, relaxed, undid that and relaxed again, and kept any form that was over 0.04 eV lower with no O–O or metal–metal bond. A wider search can still find lower ones. A sputtered or ALD film isn't made so, and its structure may differ.", "known_errors": "Such a form is almost never the stable one, and many sites have none. Of about 2,100, 99% lay over the mean of the two neighbouring charges in HSE06, and a neutral H atom by 1.7 to 3.2 eV. In eight small radicals in r²SCAN, each element's largest principal values were on average within 3% of those of PySCF with all electrons. In another, whose spin lies in a p orbital of O, r²SCAN's isotropic part there was 50% too large, and HSE06's 4%. At a Zn with spin in its d shell, the core's term that is left out can exceed the isotropic coupling. In six defects' cells in r²SCAN, four k-points moved the largest isotropic coupling by at most 3%, though in three the gap closed, so a larger cell, which wasn't tried, might not hold the electron so. LAK's and HSE06's values are at r²SCAN's structure, and would differ at their own. No second code has repeated a film.", "lab_check": "Against the largest principal values at ten nuclei, of interstitial Zn in ZnSe, H in CaF₂, muonium in MgO and the radicals ZnH, GaO and InO, HSE06's median miss was 5%, with eight within 30%, which passes our bars of 15% and three quarters. r²SCAN's was 5%, and LAK's 6%. But the only Ga and In among them, in GaO and InO, were 46 and 68% too small in HSE06, 30 and 44% in r²SCAN, and 10 and 12% in LAK. We found no measured coupling of a vacancy, or in a film.", "series": "Hyperfine couplings: added H atoms in amorphous In–Zn oxide (In:Zn = 1:5)", "cell": {"name": "cell 1, site 141", "atoms_with_no_defect": "In12 Zn60 O78", "side_Å": 12.31, "film's_density_g/cm³": 5.92}, "charge": "0", "hydrogen_is": "H on metal", "atoms_within_4_Å_of_the_defect_or_described_below,_by_their_numbers_in_this_cell,_xyz_in_Å": "H 150: 0.00 0.00 0.00; Zn 19: 0.61 -0.78 -1.34; Zn 25: -1.56 0.43 0.46; O 141: 1.39 -1.02 1.47; O 96: -0.70 0.32 -2.37; O 95: -1.09 2.37 0.15; In 10: 1.67 0.97 2.03; O 110: -1.57 -0.06 2.37; Zn 66: -0.55 2.26 -1.82; In 2: -0.30 -1.88 2.32; O 115: -1.83 -2.31 0.75; O 91: 2.60 -0.81 -1.64; O 102: 2.54 1.92 0.35; O 132: 0.59 -2.75 -1.54; O 86: -3.22 0.01 -0.46; Zn 21: 3.56 0.39 -0.46; O 127: 0.36 2.42 2.67; In 5: -1.33 -3.52 -0.89; In 11: -2.87 -0.12 -2.60; O 117: 1.18 2.91 -2.34; Zn 16: -0.16 3.73 1.28; Zn 50: -0.36 -0.11 -4.35; In 7: 3.27 -1.78 2.08; O 97: -2.22 0.35 -4.60", "about_this_form": ["This form is a minimum in r²SCAN, but not in HSE06. Relaxing it in HSE06 in our DFT code led to another structure, with a move of 2.3 Å and a formation energy about 2.9 eV lower, whose highest electron lies in the conduction band. All values here, HSE06's included, are at r²SCAN's structure."], "electrons": "one fewer than O²⁻, OH⁻, H⁻ and H₂ need, as with a neutral H atom or a hole on O", "spin's_spread": {"r²SCAN": 0.102, "LAK": 0.105, "HSE06": 0.051}, "atom_with_the_most_spin_in_its_sphere": {"r²SCAN": "O 96", "LAK": "O 96", "HSE06": "O 96"}, "nuclei,_which_are_any_H_and_the_atoms_with_the_most_spin_or_contact_density": [{"nucleus": "¹H of atom 150", "neighbours_(and_how_many_O_each_metal_has)": "Zn at 1.67 Å (3 O), Zn at 1.68 Å (3 O); nearest O at 2.27 and 2.49 Å", "spin_in_s,_p_and_d": {"r²SCAN": "0.066 0.000 0.000", "LAK": "0.061 0.000 0.000", "HSE06": "0.108 0.000 0.000"}, "isotropic_coupling_MHz": {"HSE06": 412}, "principal_values_MHz": {"HSE06": [411, 412, 413]}}, {"nucleus": "¹⁷O of atom 96", "neighbours_(and_how_many_O_each_metal_has)": "Zn at 1.99 Å (3 O), Zn at 2.03 Å (4 O), Zn at 2.06 Å (4 O), In at 2.24 Å (6 O)", "from_the_defect_Å": 2.49, "in_the_perfect_film": "Zn at 1.90 Å (4 O), Zn at 2.02 Å (4 O), Zn at 2.04 Å (4 O), In at 2.23 Å (6 O)", "moved_from_there_Å": 0.89, "spin_in_s,_p_and_d": {"r²SCAN": "0.003 0.168 0.000", "LAK": "0.004 0.166 0.000", "HSE06": "0.004 0.270 0.000"}, "isotropic_coupling_MHz": {"HSE06": -14}, "principal_values_MHz": {"HSE06": [36, 37, -116]}}, {"nucleus": "¹⁷O of atom 97", "neighbours_(and_how_many_O_each_metal_has)": "Zn at 1.93 Å (4 O), Zn at 2.05 Å (4 O), In at 2.16 Å (6 O), In at 2.23 Å (6 O)", "from_the_defect_Å": 5.12, "in_the_perfect_film": "Zn at 1.98 Å (4 O), Zn at 2.08 Å (4 O), In at 2.14 Å (6 O), In at 2.24 Å (6 O)", "moved_from_there_Å": 0.14, "spin_in_s,_p_and_d": {"r²SCAN": "0.002 0.073 0.000", "LAK": "0.002 0.074 0.000", "HSE06": "0.002 0.092 0.000"}, "isotropic_coupling_MHz": {"HSE06": -9.1}, "principal_values_MHz": {"HSE06": [8.4, 8.4, -44.2]}}, {"nucleus": "⁶⁷Zn of atom 50", "neighbours": "O at 1.86, 1.93, 2.00 and 2.06 Å; nearest metal In at 2.93 Å", "from_the_defect_Å": 4.37, "in_the_perfect_film": "O at 1.87, 1.97, 1.98 and 2.01 Å; nearest metal Zn at 2.81 Å", "moved_from_there_Å": 0.74, "spin_in_s,_p_and_d": {"r²SCAN": "-0.009 -0.003 0.069", "LAK": "-0.008 -0.004 0.071", "HSE06": "-0.013 -0.005 0.061"}, "isotropic_coupling_MHz": {"HSE06": -58.2}, "principal_values_MHz": {"HSE06": [-50.0, -54.6, -70.2]}}, {"nucleus": "⁶⁷Zn of atom 25", "neighbours": "O at 1.94, 1.98 and 2.02 Å; H at 1.68 Å; nearest metal Zn at 2.97 Å", "from_the_defect_Å": 1.68, "in_the_perfect_film": "O at 1.96, 1.98, 2.04 and 2.04 Å; nearest metal Zn at 2.95 Å", "moved_from_there_Å": 0.08, "spin_in_s,_p_and_d": {"r²SCAN": "-0.001 0.008 0.024", "LAK": "-0.001 0.007 0.023", "HSE06": "-0.001 0.013 0.027"}, "isotropic_coupling_MHz": {"HSE06": -8.9}, "principal_values_MHz": {"HSE06": [2.1, -13.4, -15.4]}}, {"nucleus": "⁶⁷Zn of atom 19", "neighbours": "O at 1.97, 1.99 and 2.01 Å; H at 1.67 Å; nearest metal Zn at 3.00 Å", "from_the_defect_Å": 1.67, "in_the_perfect_film": "O at 1.90, 2.01, 2.02 and 2.11 Å; nearest metal Zn at 2.79 Å", "moved_from_there_Å": 0.32, "spin_in_s,_p_and_d": {"r²SCAN": "-0.004 0.007 0.025", "LAK": "-0.004 0.006 0.024", "HSE06": "-0.009 0.011 0.032"}, "isotropic_coupling_MHz": {"HSE06": -40.7}, "principal_values_MHz": {"HSE06": [-30.3, -41.8, -49.9]}}, {"nucleus": "¹¹⁵In of atom 11", "neighbours": "O at 2.16, 2.16, 2.19, 2.22, 2.24 and 2.31 Å; nearest metal Zn at 3.06 Å", "from_the_defect_Å": 3.88, "in_the_perfect_film": "O at 2.14, 2.18, 2.20, 2.21, 2.23 and 2.47 Å; nearest metal In at 3.12 Å", "moved_from_there_Å": 0.15, "spin_in_s,_p_and_d": {"r²SCAN": "-0.002 -0.002 0.000", "LAK": "-0.002 -0.002 0.000", "HSE06": "-0.002 -0.003 0.000"}, "isotropic_coupling_MHz": {"HSE06": -58.4}, "principal_values_MHz": {"HSE06": [-56.5, -57.3, -61.4]}}, {"nucleus": "¹¹⁵In of atom 7", "neighbours": "O at 2.07, 2.08, 2.12, 2.20 and 2.21 Å; nearest metal Zn at 2.89 Å", "from_the_defect_Å": 4.27, "in_the_perfect_film": "O at 2.08, 2.09, 2.17, 2.18 and 2.25 Å; nearest metal Zn at 2.92 Å", "moved_from_there_Å": 0.13, "spin_in_s,_p_and_d": {"r²SCAN": "-0.001 0.000 0.002", "LAK": "-0.001 0.000 0.001", "HSE06": "-0.002 0.001 0.002"}, "isotropic_coupling_MHz": {"HSE06": -43.3}, "principal_values_MHz": {"HSE06": [-39.0, -45.0, -46.0]}}], "ESR_pattern's_standard_deviation_mT": {"whole": {"r²SCAN": 8.6, "LAK": 8.8, "HSE06": 11.3}, "without_the_nucleus_that_adds_most": {"r²SCAN": 7.2, "LAK": 7.0, "HSE06": 8.5}}, "run_times": ["r²SCAN single point with spin, and hyperfine couplings, in VASP (151 atoms): 1,735 s on 16 vCPUs (AMD EPYC).", "LAK single point with spin, and hyperfine couplings, in VASP (151 atoms): 1,522 s on 16 vCPUs (AMD EPYC).", "HSE06 single point with spin, and hyperfine couplings, in VASP (151 atoms): 4,223 s on 32 vCPUs (AMD EPYC)."]}